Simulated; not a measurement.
{"material": "amorphous SiO₂/largely crystalline HfO₂ with an oxide layer of 50% Ca and 50% Y", "family": "dipole layers between amorphous silica and largely crystalline hafnia", "design": {"dopant": "Ca", "codopant": "Y", "share": 50}, "added_cations_1e14_per_cm2": {"Ca": 3.63, "Y": 3.63}, "method": "Learned potentials made this structure. NEP89 quenched the two films, and PET-MAD relaxed them, and then, with every mass set to 25 u, melted the middle of the stack at 5000 K, held it at 3200 K for 4.5 ps, cooled it to 1400 K in 9 ps and then to 100 K, and relaxed it. r²SCAN at 500 eV (PAW, Γ point, dipole correction) then relaxed it for up to 12 steps, towards 0.12 eV/Å. Atoms tagged 0 stayed where the potentials put them, and those tagged 2 moved as one body. The undoped stacks' and crystalline oxides' values were calculated beforehand in the DFT code, with the same PAW files. A threshold shift is the vacuum step of a blank, which is the same stack with a layer of HfO₂, less this stack's.", "check_against_measurements": "This method missed its check: for six elements, differences between mean shifts were 0.32 V off, where 0.25 was allowed and predicting no change gives 0.44. That supports a large change's direction, and not its size. The other quantities are unchecked. No measured shift was compared for Ca. Measured with Y alone, in other stacks: −0.14 V for 0.1 nm of its oxide, and −0.22 V for 0.7 nm (Zheng et al., IEEE Transactions on Electron Devices, 2022).", "limits": "There is no silicon channel, gate metal or fixed charge, and the layer was put at the interface by hand. The potentials have no explicit long-range electrostatics. PET-MAD's energies favour large dipoles more than r²SCAN's do, so it probably exaggerates differences between layers. The slab's free faces can set its gap. The melt's height is fixed by an assumed volume for each oxide, which the added thickness mostly repeats.", "note": "This is one small glass. Its step scatters from glass to glass by 0.6 to 1.2 V, depending on the layer, so only the mean of many is a prediction. A state's shares are as the DFT code divides it among the atoms, and another division would give other shares.", "zero_of_the_shifts": "The blank only adds HfO₂ to HfO₂, which should shift nothing, yet its vacuum step lies 0.26 ± 0.05 V from that of the stack with no layer, for an unknown cause. So the zero of these shifts is unsure by about that much, and those from the blank were mostly more negative than the measured ones.", "threshold_shift_of_all_cells_V": {"mean": -0.735, "standard_error": 0.08, "cells": 128, "mean_from_the_stack_with_no_layer": -0.47}, "r2SCAN": {"vacuum_step_hafnia_less_silica_eV": -1.377, "slab_gap_eV": 3.773, "highest_filled_state_shares": {"O": 0.95, "Si": 0.03, "Hf": 0.0, "Ca": 0.0, "Y": 0.01}, "lowest_empty_state_shares": {"O": 0.39, "Si": 0.0, "Hf": 0.61, "Ca": 0.0, "Y": 0.0}, "threshold_shift_V": -0.172, "largest_force_left_eV_per_angstrom": 0.401, "dopants": {"Ca": {"effective_coordination_number": 5.09, "oxygen_bond_angstrom": 2.359, "share_of_its_oxygens_on_Si": 0.3, "share_of_its_oxygens_on_Hf": 0.8}, "Y": {"effective_coordination_number": 5.41, "oxygen_bond_angstrom": 2.271, "share_of_its_oxygens_on_Si": 0.53, "share_of_its_oxygens_on_Hf": 0.47}}, "Si_O_Si_bridges": 42, "oxygens_on_one_Si": 12, "O_O_bonds": 0}, "structure_from_the_learned_potentials": {"cell_angstrom": [10.5, 10.5, 29.0], "elements": "O O Si O O O O O O O Si O O O Si Si O O Si Si O O Si Si O O Si O Si Si O Si Si Si Si Si O Si Si O Si O Si O O O O O Si O O O O O O Si O O O O O O O Si O O Si O O O O O Hf O O Hf O O O O O Hf Hf Hf O Hf O O O O Hf O O O Hf O O Hf Hf O O O O O O O Hf O O O Hf Hf Hf O O O O O O O O Hf O O O Hf Hf Hf O Hf O Hf O O Hf O O O O Hf Hf Hf O O Ca O O O Y O O O Y O Y O O Y O Ca Ca Ca", "tags": "010111010010110100001001011111000111000000000101000011110111110111111000211212212211112222212211112211211212211121122121221121121222211211221221111111111111111111", "positions_angstrom": [[8.918, 8.432, 8.487], [7.18, 10.389, 13.517], [9.775, 1.052, 7.254], [8.024, 10.136, 10.229], [9.861, 8.379, 11.17], [5.825, 0.444, 11.25], [4.837, 8.443, 8.085], [2.656, 0.343, 14.725], [6.283, 1.078, 8.701], [0.777, 1.049, 6.666], [5.09, 7.72, 13.698], [5.702, 6.305, 5.657], [0.933, 10.382, 10.551], [4.625, 6.463, 9.991], [7.134, 6.383, 6.529], [2.347, 10.057, 11.256], [3.78, 4.45, 5.402], [2.109, 9.531, 5.541], [1.842, 8.138, 6.383], [5.511, 2.351, 8.056], [4.891, 9.169, 12.945], [2.535, 3.349, 7.356], [4.111, 5.93, 6.053], [8.033, 3.868, 10.558], [6.579, 3.515, 7.833], [0.557, 4.243, 13.278], [0.576, 1.309, 9.96], [3.946, 4.693, 11.899], [0.14, 8.462, 12.603], [8.623, 8.609, 10.113], [4.159, 5.885, 7.677], [8.142, 3.76, 7.555], [2.794, 3.078, 8.925], [3.276, 1.362, 13.645], [3.382, 5.555, 10.633], [10.282, 3.162, 12.398], [8.94, 2.442, 6.954], [2.239, 0.499, 6.24], [9.228, 8.556, 6.897], [8.087, 7.658, 6.127], [5.133, 6.892, 8.52], [8.111, 5.044, 6.53], [3.501, 2.99, 6.091], [4.367, 2.756, 9.124], [4.866, 2.257, 6.581], [2.886, 0.837, 12.112], [2.849, 6.98, 5.734], [6.97, 4.99, 11.11], [3.508, 9.333, 8.415], [3.264, 0.193, 7.521], [6.653, 6.576, 8.071], [2.259, 8.384, 7.952], [7.52, 7.548, 10.705], [2.263, 6.474, 11.294], [1.51, 5.512, 15.661], [5.724, 0.029, 12.801], [0.204, 7.961, 6.439], [2.571, 4.469, 9.689], [7.472, 2.327, 10.658], [5.817, 6.712, 12.653], [5.925, 7.912, 15.066], [1.756, 9.007, 12.373], [8.663, 4.085, 9.066], [6.95, 0.844, 10.17], [3.364, 9.624, 10.036], [9.101, 4.031, 11.735], [7.253, 6.45, 11.909], [1.912, 1.824, 9.272], [0.343, 2.387, 11.109], [9.102, 10.183, 6.644], [2.8, 1.732, 5.309], [9.939, 0.973, 8.874], [10.309, 7.954, 23.265], [5.076, 5.247, 20.113], [6.54, 5.221, 17.937], [6.808, 2.706, 23.267], [5.153, 4.917, 15.543], [1.561, 3.999, 23.639], [3.308, 1.23, 21.877], [2.786, 7.94, 16.625], [10.307, 9.205, 21.681], [3.309, 2.704, 23.265], [6.787, 8.867, 19.344], [3.31, 9.205, 19.501], [3.462, 0.132, 18.082], [8.246, 1.36, 14.343], [8.559, 1.56, 23.691], [3.308, 6.481, 21.879], [6.81, 6.48, 21.879], [8.557, 9.249, 23.639], [8.559, 5.368, 22.166], [8.509, 10.37, 19.982], [10.31, 6.483, 21.875], [1.558, 1.558, 23.689], [10.351, 8.965, 19.579], [0.619, 7.138, 13.48], [1.551, 7.941, 19.061], [10.454, 4.078, 19.475], [3.309, 7.955, 23.266], [5.058, 1.558, 23.691], [10.412, 5.548, 18.14], [7.099, 2.92, 14.556], [10.308, 1.232, 21.878], [7.061, 7.799, 17.522], [4.86, 2.768, 19.56], [5.059, 6.808, 23.691], [6.552, 3.781, 16.337], [6.808, 9.204, 21.682], [10.308, 3.956, 21.685], [3.364, 5.498, 17.888], [6.614, 4.028, 19.587], [8.493, 6.316, 17.7], [6.81, 7.953, 23.266], [1.598, 5.127, 20.127], [4.967, 2.436, 16.743], [5.054, 3.999, 23.64], [8.555, 4.0, 23.641], [8.359, 4.827, 16.199], [6.809, 1.231, 21.879], [5.085, 10.362, 20.074], [8.561, 6.808, 23.691], [5.058, 0.118, 22.166], [4.901, 8.026, 18.994], [1.534, 10.348, 20.072], [3.308, 3.955, 21.681], [5.152, 1.215, 18.314], [8.596, 0.917, 18.174], [1.557, 0.119, 22.164], [2.039, 3.175, 18.436], [5.058, 5.369, 22.167], [5.058, 9.249, 23.639], [8.557, 0.12, 22.166], [6.808, 3.954, 21.683], [9.79, 2.026, 13.426], [3.336, 4.229, 19.545], [1.557, 9.249, 23.637], [7.163, 2.556, 18.231], [8.534, 4.826, 19.883], [3.309, 9.203, 21.682], [10.309, 2.704, 23.267], [1.684, 6.477, 17.408], [1.558, 5.369, 22.167], [1.557, 6.808, 23.691], [9.936, 2.323, 18.71], [3.147, 3.742, 16.142], [10.175, 10.104, 17.968], [6.718, 10.413, 18.044], [4.95, 1.257, 13.544], [9.773, 5.672, 14.618], [8.336, 6.433, 13.102], [8.707, 7.761, 19.398], [10.008, 9.363, 13.792], [2.324, 5.551, 13.223], [8.539, 0.704, 16.126], [5.055, 6.92, 16.919], [3.579, 7.257, 14.042], [3.134, 2.935, 14.002], [2.051, 8.78, 14.72], [9.534, 7.242, 16.25], [8.128, 8.754, 15.293], [1.401, 1.079, 18.162], [5.316, 3.729, 13.221]]}, "structure_after_r2SCAN": {"cell_angstrom": [10.5, 10.5, 29.0], "elements": "O O Si O O O O O O O Si O O O Si Si O O Si Si O O Si Si O O Si O Si Si O Si Si Si Si Si O Si Si O Si O Si O O O O O Si O O O O O O Si O O O O O O O Si O O Si O O O O O Hf O O Hf O O O O O Hf Hf Hf O Hf O O O O Hf O O O Hf O O Hf Hf O O O O O O O Hf O O O Hf Hf Hf O O O O O O O O Hf O O O Hf Hf Hf O Hf O Hf O O Hf O O O O Hf Hf Hf O O Ca O O O Y O O O Y O Y O O Y O Ca Ca Ca", "tags": "010111010010110100001001011111000111000000000101000011110111110111111000211212212211112222212211112211211212211121122121221121121222211211221221111111111111111111", "positions_angstrom": [[8.918, 8.432, 8.487], [7.112, 10.088, 13.381], [9.775, 1.052, 7.254], [8.031, 10.156, 10.254], [9.902, 8.303, 11.057], [5.771, 0.437, 11.247], [4.837, 8.443, 8.085], [2.555, 0.207, 14.711], [6.283, 1.078, 8.701], [0.777, 1.049, 6.666], [5.081, 7.631, 13.574], [5.702, 6.305, 5.657], [0.849, 10.507, 10.667], [4.627, 6.457, 9.979], [7.134, 6.383, 6.529], [2.293, 10.048, 11.234], [3.78, 4.45, 5.402], [2.109, 9.531, 5.541], [1.842, 8.138, 6.383], [5.511, 2.351, 8.056], [4.73, 9.079, 12.883], [2.535, 3.349, 7.356], [4.111, 5.93, 6.053], [8.026, 3.848, 10.547], [6.579, 3.515, 7.833], [0.64, 4.28, 13.034], [0.592, 1.377, 9.908], [4.084, 4.528, 11.776], [0.122, 8.491, 12.514], [8.621, 8.617, 10.085], [4.159, 5.885, 7.677], [8.142, 3.76, 7.555], [2.794, 3.078, 8.925], [3.216, 1.208, 13.618], [3.438, 5.497, 10.632], [10.34, 3.161, 12.244], [8.94, 2.442, 6.954], [2.239, 0.499, 6.24], [9.228, 8.556, 6.897], [8.087, 7.658, 6.127], [5.133, 6.892, 8.52], [8.111, 5.044, 6.53], [3.501, 2.99, 6.091], [4.367, 2.756, 9.124], [4.866, 2.257, 6.581], [2.894, 0.791, 12.067], [2.849, 6.98, 5.734], [6.971, 4.997, 11.009], [3.508, 9.333, 8.415], [3.264, 0.193, 7.521], [6.653, 6.576, 8.071], [2.259, 8.384, 7.952], [7.48, 7.583, 10.615], [2.376, 6.373, 11.428], [1.759, 5.417, 15.434], [5.663, -0.106, 12.774], [0.204, 7.961, 6.439], [2.56, 4.476, 9.669], [7.402, 2.328, 10.663], [5.776, 6.711, 12.469], [5.929, 7.771, 14.926], [1.736, 8.987, 12.342], [8.663, 4.085, 9.066], [6.916, 0.83, 10.176], [3.291, 9.61, 10.018], [8.995, 3.945, 11.82], [7.219, 6.461, 11.784], [1.987, 1.755, 9.244], [0.339, 2.667, 10.804], [9.102, 10.183, 6.644], [2.8, 1.732, 5.309], [9.939, 0.973, 8.874], [10.522, 7.487, 22.782], [5.284, 4.755, 19.648], [6.728, 4.726, 17.5], [7.021, 2.24, 22.784], [5.43, 4.471, 15.057], [1.774, 3.533, 23.156], [3.522, 0.764, 21.394], [2.976, 7.704, 16.733], [10.52, 8.739, 21.198], [3.522, 2.238, 22.782], [6.944, 8.44, 18.953], [3.442, 8.728, 18.886], [3.711, -0.269, 17.574], [8.661, 0.806, 13.873], [8.772, 1.094, 23.208], [3.522, 6.015, 21.396], [7.023, 6.014, 21.396], [8.77, 8.783, 23.156], [8.772, 4.902, 21.683], [8.734, 9.951, 19.53], [10.523, 6.017, 21.392], [1.771, 1.092, 23.206], [10.509, 8.559, 19.128], [0.583, 7.28, 13.538], [1.656, 7.425, 18.868], [10.662, 3.614, 19.024], [3.522, 7.488, 22.783], [5.271, 1.092, 23.208], [10.6, 5.092, 17.71], [7.368, 2.399, 14.095], [10.521, 0.766, 21.395], [7.184, 7.296, 17.217], [5.101, 2.262, 19.119], [5.272, 6.342, 23.208], [6.836, 3.3, 15.811], [7.021, 8.738, 21.199], [10.521, 3.489, 21.202], [3.647, 5.035, 17.532], [6.822, 3.539, 19.114], [8.649, 5.853, 17.388], [7.023, 7.487, 22.783], [1.833, 4.674, 19.61], [5.222, 2.043, 16.339], [5.268, 3.533, 23.156], [8.768, 3.534, 23.158], [8.57, 4.449, 15.797], [7.022, 0.765, 21.396], [5.34, 9.916, 19.568], [8.774, 6.342, 23.208], [5.272, -0.348, 21.683], [5.091, 7.549, 18.667], [1.751, 9.931, 19.54], [3.521, 3.488, 21.198], [5.43, 0.738, 17.834], [8.843, 0.502, 17.737], [1.77, -0.348, 21.681], [2.291, 2.727, 17.939], [5.271, 4.902, 21.684], [5.271, 8.782, 23.156], [8.77, -0.347, 21.683], [7.021, 3.487, 21.2], [10.138, 1.888, 13.17], [3.59, 3.691, 19.125], [1.77, 8.783, 23.154], [7.411, 2.063, 17.808], [8.744, 4.37, 19.406], [3.522, 8.737, 21.199], [10.522, 2.238, 22.784], [1.921, 6.013, 17.3], [1.771, 4.903, 21.684], [1.77, 6.342, 23.208], [10.21, 1.875, 18.239], [3.434, 3.377, 15.91], [10.394, 9.644, 17.457], [6.988, 9.902, 17.512], [4.887, 1.069, 13.586], [9.777, 5.587, 14.292], [8.311, 6.486, 12.954], [8.892, 7.327, 19.024], [9.783, 9.514, 13.454], [2.549, 5.262, 13.249], [8.778, 0.404, 15.731], [5.258, 6.432, 16.625], [3.636, 7.081, 14.048], [3.07, 2.799, 13.824], [2.152, 8.506, 14.742], [9.546, 6.96, 16.011], [8.015, 8.538, 15.34], [1.636, 0.656, 17.506], [5.509, 3.319, 12.847]]}, "run_times": ["melt and quench of 2 cells with the learned potential PET-MAD, 64 runs (162 atoms): 2,284 to 5,014 s each on 4 vCPUs (AMD EPYC, Intel Xeon).", "r²SCAN relaxation, 128 runs (162 atoms): 101 to 951 s each on 16 vCPUs (AMD EPYC, Intel Xeon).", "HSE06 single point, 4 runs (162 atoms): 421 to 576 s each on 16 vCPUs (AMD EPYC)."]}